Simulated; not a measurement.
{"formula": "C11H14N3O5P", "space_group": "P-1", "property": "electric field gradients and quadrupole couplings", "method": {"name": "r²SCAN+rVV10", "program": "dft", "known_error": "In our tests on 74 crystals, 83 quadrupole couplings of various elements lay typically 10% from the measured ones, and within 25% four times in five, though small ones can be far off."}, "notes": ["The gradients are for atoms at rest. Vzz is the tensor's principal value of largest size. A coupling is the size of eQVzz/h, for the isotope's tabulated quadrupole moment Q (Stone, IAEA, INDC(NDS)-0833, 2021). A site's number counts its element's sites in the structure's order.", "Our tests had no ²H, and no ¹⁴N in a molecule. Where water or a CH₃, NH₃ or NH₄ group turns, a measured coupling is an average, and can be far smaller.", "The remaining notes are on the crystal's structure and ground state.", "In a crystal of molecules, the gap in r²SCAN+rVV10 was typically 35 to 45% narrower than by G₀W₀ in our tests."], "caution": "Some of these results are doubtful; see the notes after them.", "values": {"sites": {"C1": {"Vzz_1e21_V_per_m2": -4.0, "asymmetry": 0.71}, "C2": {"Vzz_1e21_V_per_m2": 0.91, "asymmetry": 0.27}, "C3": {"Vzz_1e21_V_per_m2": 2.34, "asymmetry": 0.27}, "C4": {"Vzz_1e21_V_per_m2": 5.16, "asymmetry": 0.24}, "C5": {"Vzz_1e21_V_per_m2": 2.47, "asymmetry": 0.25}, "C6": {"Vzz_1e21_V_per_m2": 3.08, "asymmetry": 0.09}, "C7": {"Vzz_1e21_V_per_m2": 3.6, "asymmetry": 0.18}, "C8": {"Vzz_1e21_V_per_m2": 3.07, "asymmetry": 0.1}, "C9": {"Vzz_1e21_V_per_m2": 2.7, "asymmetry": 0.13}, "C10": {"Vzz_1e21_V_per_m2": 2.71, "asymmetry": 0.49}, "C11": {"Vzz_1e21_V_per_m2": 3.23, "asymmetry": 0.31}, "H1": {"Vzz_1e21_V_per_m2": 2.64, "asymmetry": 0.09, "isotope": "2H", "quadrupole_coupling_size_MHz": 0.182, "highest_NQR_line_MHz": 0.141}, "H2": {"Vzz_1e21_V_per_m2": 2.81, "asymmetry": 0.03, "isotope": "2H", "quadrupole_coupling_size_MHz": 0.194, "highest_NQR_line_MHz": 0.148}, "H3": {"Vzz_1e21_V_per_m2": 2.8, "asymmetry": 0.03, "isotope": "2H", "quadrupole_coupling_size_MHz": 0.194, "highest_NQR_line_MHz": 0.147}, "H4": {"Vzz_1e21_V_per_m2": 2.88, "asymmetry": 0.06, "isotope": "2H", "quadrupole_coupling_size_MHz": 0.199, "highest_NQR_line_MHz": 0.152}, "H5": {"Vzz_1e21_V_per_m2": 2.83, "asymmetry": 0.05, "isotope": "2H", "quadrupole_coupling_size_MHz": 0.195, "highest_NQR_line_MHz": 0.149}, "H6": {"Vzz_1e21_V_per_m2": 2.8, "asymmetry": 0.09, "isotope": "2H", "quadrupole_coupling_size_MHz": 0.194, "highest_NQR_line_MHz": 0.15}, "H7": {"Vzz_1e21_V_per_m2": 2.85, "asymmetry": 0.06, "isotope": "2H", "quadrupole_coupling_size_MHz": 0.197, "highest_NQR_line_MHz": 0.151}, "H8": {"Vzz_1e21_V_per_m2": 2.59, "asymmetry": 0.05, "isotope": "2H", "quadrupole_coupling_size_MHz": 0.179, "highest_NQR_line_MHz": 0.136}, "H9": {"Vzz_1e21_V_per_m2": 3.29, "asymmetry": 0.17, "isotope": "2H", "quadrupole_coupling_size_MHz": 0.228, "highest_NQR_line_MHz": 0.18}, "H10": {"Vzz_1e21_V_per_m2": 2.89, "asymmetry": 0.07, "isotope": "2H", "quadrupole_coupling_size_MHz": 0.199, "highest_NQR_line_MHz": 0.153}, "H11": {"Vzz_1e21_V_per_m2": 2.87, "asymmetry": 0.18, "isotope": "2H", "quadrupole_coupling_size_MHz": 0.198, "highest_NQR_line_MHz": 0.158}, "H12": {"Vzz_1e21_V_per_m2": 2.92, "asymmetry": 0.06, "isotope": "2H", "quadrupole_coupling_size_MHz": 0.202, "highest_NQR_line_MHz": 0.154}, "H13": {"Vzz_1e21_V_per_m2": 2.55, "asymmetry": 0.05, "isotope": "2H", "quadrupole_coupling_size_MHz": 0.176, "highest_NQR_line_MHz": 0.134}, "H14": {"Vzz_1e21_V_per_m2": 2.52, "asymmetry": 0.06, "isotope": "2H", "quadrupole_coupling_size_MHz": 0.174, "highest_NQR_line_MHz": 0.133}, "P": {"Vzz_1e21_V_per_m2": -6.44, "asymmetry": 0.83}, "O1": {"Vzz_1e21_V_per_m2": 15.2, "asymmetry": 0.57, "isotope": "17O", "quadrupole_coupling_size_MHz": 9.44, "highest_NQR_line_MHz": 2.68}, "O2": {"Vzz_1e21_V_per_m2": 15.7, "asymmetry": 0.49, "isotope": "17O", "quadrupole_coupling_size_MHz": 9.74, "highest_NQR_line_MHz": 2.8}, "O3": {"Vzz_1e21_V_per_m2": 7.53, "asymmetry": 0.12, "isotope": "17O", "quadrupole_coupling_size_MHz": 4.66, "highest_NQR_line_MHz": 1.39}, "O4": {"Vzz_1e21_V_per_m2": 16.4, "asymmetry": 0.92, "isotope": "17O", "quadrupole_coupling_size_MHz": 10.2, "highest_NQR_line_MHz": 2.72}, "O5": {"Vzz_1e21_V_per_m2": 16.0, "asymmetry": 0.89, "isotope": "17O", "quadrupole_coupling_size_MHz": 9.92, "highest_NQR_line_MHz": 2.67}, "N1": {"Vzz_1e21_V_per_m2": 4.82, "asymmetry": 0.49, "Vzz_axis": "at 86° to its shortest bond (to N)", "isotope": "14N", "quadrupole_coupling_size_MHz": 2.38, "highest_NQR_line_MHz": 2.08}, "N2": {"Vzz_1e21_V_per_m2": -1.39, "asymmetry": 0.93, "Vzz_axis": "at 31° to its shortest bond (to N)", "isotope": "14N", "quadrupole_coupling_size_MHz": 0.687, "highest_NQR_line_MHz": 0.675}, "N3": {"Vzz_1e21_V_per_m2": 9.77, "asymmetry": 0.44, "Vzz_axis": "at 16° to its shortest bond (to N)", "isotope": "14N", "quadrupole_coupling_size_MHz": 4.83, "highest_NQR_line_MHz": 4.16}}}, "structure": {"cell": {"a": 8.112, "b": 8.5, "c": 9.865, "alpha": 77.92, "beta": 75.61, "gamma": 81.97}, "sites": [["C", "2i", 0.0137, 0.3111, 0.2372], ["C", "2i", 0.0143, 0.1414, 0.762], ["C", "2i", 0.0265, 0.2961, 0.0975], ["C", "2i", 0.0956, 0.8632, 0.3395], ["C", "2i", 0.1456, 0.3627, 0.2787], ["C", "2i", 0.1761, 0.3326, -0.0032], ["C", "2i", 0.2713, 0.9226, 0.2679], ["C", "2i", 0.2941, 0.3994, 0.1767], ["C", "2i", 0.3099, 0.3843, 0.0362], ["C", "2i", 0.3817, 0.917, 0.3753], ["C", "2i", 0.4177, 0.743, 0.4498], ["H", "2i", 0.0303, 0.9399, 0.4166], ["H", "2i", 0.0309, 0.0226, 0.8277], ["H", "2i", 0.0441, 0.7697, 0.1706], ["H", "2i", 0.0811, 0.7419, 0.9299], ["H", "2i", 0.1396, 0.177, 0.7022], ["H", "2i", 0.1331, 0.3736, 0.3882], ["H", "2i", 0.1877, 0.3231, 0.8869], ["H", "2i", 0.2523, 0.0486, 0.2157], ["H", "2i", 0.3649, 0.1042, 0.4651], ["H", "2i", 0.3984, 0.437, 0.2092], ["H", "2i", 0.3773, 0.3478, 0.4879], ["H", "2i", 0.4262, 0.4117, 0.9572], ["H", "2i", 0.505, 0.9611, 0.317], ["H", "2i", 0.4783, 0.6721, 0.3662], ["P", "2i", 0.2229, 0.6476, 0.534], ["O", "2i", 0.1151, 0.6971, 0.4164], ["O", "2i", 0.1348, 0.7358, 0.6644], ["O", "2i", 0.2421, 0.4695, 0.5763], ["O", "2i", 0.2963, 0.0143, 0.4753], ["O", "2i", 0.4734, 0.2681, 0.456], ["N", "2i", 0.3459, 0.8944, 0.9236], ["N", "2i", 0.3498, 0.8668, 0.0406], ["N", "2i", 0.3674, 0.8222, 0.1626]], "relaxed_in": "r²SCAN+rVV10", "starting_structure": "a measured one from the Crystallography Open Database"}, "ground_state": {"method": "r²SCAN+rVV10", "program": "dft", "energy_above_hull_meV_per_atom": 332, "magnetic_order": "none"}, "notes_on_the_results": {"notes": ["By Löwdin's projections, N1's p orbital along the axis of Vzz holds 1.03 electrons, and the two across it 1.25 each on average; N2's p orbital along the axis of Vzz holds 1.14 electrons, and the two across it 1.18 each on average; N3's p orbital along the axis of Vzz holds 1.01 electrons, and the two across it 1.43 each on average. These counts move charge from anions to cations, so they compare only between sites with like neighbours, and to about 0.03 electron. In our tests such counts followed large changes of a gradient, but not always those of about 10%.", "Where the asymmetry is near 1, Vzz's sign and axis say little.", "The remaining notes are on the crystal's structure and ground state.", "Its volume ends 5% smaller than in the measured structure from which it began. The calculation leaves out thermal and zero-point expansion."]}, "run_times": {"this_property": ["r²SCAN+rVV10 single point with electric field gradients (68 atoms, 60 k-points): 19 s on 16 vCPUs (AMD EPYC).", "r²SCAN+rVV10 single point (68 atoms, 60 k-points): 26 s on 16 vCPUs (AMD EPYC).", "Together these used 12 vCPU-minutes."]}}